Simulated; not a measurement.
{"step": "SiH2* → SiH* + H*", "face": "Mo₃Si(110)", "about": "Part of a network of reactions for the thermal atomic layer deposition of Mo3Si on itself. The slab was cut from the crystal at rev-vdW-DF2's lattice (a = 4.891 Å), and is 6.7 Å thick, with its lowest 44% of atoms held and Si outermost. In rev-vdW-DF2 it had the lowest surface energy of 15 endings of 5 low-index faces that aren't polar, each in its smallest cell, at chemical potentials midway between those of the film's equilibria with its two neighbouring solids. In rev-vdW-DF2's tests of this slab with Cl, CO and an adatom, a finer k-mesh than the energies' moved an energy of adsorption by up to 0.008 eV (0.5%), a wider cell (where the site was the same) by 0.005 eV (0.3%), and more held layers by 0.05 eV (3.1%), where the percentages are of those energies' mean size.", "method": "Plane-wave PAW DFT in our DFT code. rev-vdW-DF2 made the structures and vibrations, from starts that learned potentials proposed, and r²SCAN+rVV10, optB88-vdW and RPBE are single points on those structures. optB88-vdW is close kin to rev-vdW-DF2, so their agreement shows little, and RPBE has no dispersion, so it binds large fragments too weakly. A star marks what is adsorbed. Each fragment is alone in its cell on a clean face, where a film that grows is crowded and rough. Energies are electronic, with no zero-point energy unless they say so. The slab is Mo48Si24, with its lowest 32 atoms held, in a cell of 1.35 nm² by 22.5 Å, with a dipole correction. Its k-mesh is 2×2 shifted for structures and 3×3 shifted for energies, which are extrapolated from a Gaussian smearing of 0.2 eV. Each energy had a search for lower electronic states. rev-vdW-DF2's also tested for a magnet, and the other methods have spin only where it found one. Wavenumbers are with the slab held still, so by the reduced mass the stretch of a bond to one of its atoms is too low, by up to about half where that atom is much the lighter. Reactants and products are each at their lowest found, and apart, from runs that aren't among those timed here. Atoms count as bonded within 1.22 times the sum of their covalent radii plus 0.1 Å, and hollows of different stacking aren't told apart.", "search": "The learned potential PET-MAD began 18 scans and 40 guesses with the bonds half made, and refined the lowest, which it also tried at 24 other places. Another learned potential climbed from 32 copies of the lowest tops. DFT tried 1 of the lowest paths, and a lower one may exist. Moves between sites and conformers are taken to be faster than the step. One calculator jumped between all these structures, which is the likely cause of any warning on its trajectory's energy.", "known_errors": ["Against 15 barriers of small molecules on Ru, Rh, Ir and NiAl, derived from measurements (three are those of functionals that match molecular beams, one of them RPBE), the mean absolute error was 0.41 eV (46% of the mean size) in rev-vdW-DF2, 0.50 (55%) in r²SCAN+rVV10, 0.35 (39%) in optB88-vdW and 0.16 (18%) in RPBE. On average rev-vdW-DF2 put the 7 from the gas 0.56 eV (77%) too low, the 5 splittings on the surface 0.29 eV (31%) too low and the 3 recombinations 0.28 eV (22%) too high. In rev-vdW-DF2, 29 differences between them of over 0.2 eV (0.87 on average) were 58% off, and 86% had the right sign. So rev-vdW-DF2 missed our pass mark (0.2 eV and 25%, with differences under 50% off and 85% right in sign). RPBE met it. Trends between faces are barely tested. No measured case had a halogen, a precursor or a large ligand, or was on Mo or a silicide.", "A random 162 steps were searched again on PET-MAD alone, about three times as hard and from another seed. In rev-vdW-DF2 its top was over 0.1 eV lower (about 14% of a typical barrier) in 24, and that much higher in 11. Only 10 of the lower ones were converged saddles that lead to the products, and those were at most 0.5 eV lower.", "As a test of the program alone, VASP made r²SCAN+rVV10 single points on the same structures for 1099 steps of smaller fragments without spin. Its barriers differed from our DFT code's by a mean 0.004 eV (0.6% of their mean size), and by at most 0.03."], "outcome": "The top is a saddle that was converged on DFT's forces, with a negative curvature along its mode. DFT relaxations from its two sides gave the structures before and after it. Those could stop at 0.05 eV/Å, so either may be a shelf and no true minimum.", "top_above_the_reactants_eV": {"rev-vdW-DF2": 0.18, "r²SCAN+rVV10": 0.16, "optB88-vdW": 0.21, "RPBE": 0.18, "range": "0.05 eV, 27% of their mean size (0.05 eV without RPBE)"}, "reaction_energy_eV": {"rev-vdW-DF2": 0.23, "r²SCAN+rVV10": 0.19, "optB88-vdW": 0.29, "RPBE": 0.28, "range": "0.10 eV, 40% of their mean size (0.10 eV without RPBE)", "signs": "agree"}, "rates": {"about": "By transition-state theory, at kT/h over the highest in free energy of the top and the two sides, with no tunnelling, diffusion or count of equivalent paths. Where two fragments meet, a constant is per site, and is to be multiplied by both coverages. The adsorbate's atoms vibrate harmonically on a rigid slab, with imaginary modes and those under 50 cm⁻¹ raised to that, which understates the entropy of what is loosely bound.", "°C": [200, 300, 400], "forward": {"rev-vdW-DF2_zero_point_change_to_the_top_eV": -0.06, "rev-vdW-DF2_prefactor_over_the_top_at_300_°C_per_s": "1.1e+13", "log10_rate_constant_per_s": {"rev-vdW-DF2": [10.7, 11.2, 11.5], "r²SCAN+rVV10": [11.1, 11.5, 11.8], "optB88-vdW": [10.1, 10.7, 11.1], "RPBE": [10.1, 10.7, 11.1], "range": [1.0, 0.8, 0.7], "range_without_RPBE": [1.0, 0.8, 0.7]}}, "backward": "In every method its free energy only falls, so it's at the theory's ceiling of kT/h, about 1e13 per s."}, "in_rev-vdW-DF2": {"apart": {"SiH2*": "Si to 2 Mo and 2 Si; H to 1 Mo", "H*": "H to 3 Mo", "SiH*": "Si to 2 Mo and 2 Si"}, "along_the_path": {"before": {"eV_against_the_top_on_the_structures_mesh": -0.18, "parting_Si1–H3_Å": 1.71, "bonded": "Si to 2 Mo and 2 Si; H to 1 Mo"}, "top": {"eV_against_the_top_on_the_structures_mesh": 0.0, "parting_Si1–H3_Å": 2.43, "bonded": "Si to 2 Mo and 2 Si; H to 1 Mo"}, "after": {"eV_against_the_top_on_the_structures_mesh": -0.02, "parting_Si1–H3_Å": 2.75, "bonded": "Si to 2 Mo and 2 Si; H to 1 Mo and 1 Si"}}, "at_the_top": {"bonds_to_the_slab_Å": {"Si1–Si(s)": [2.47, 2.52], "Si1–Mo(s)": [2.48, 2.51], "H3–Mo(s)": [1.78]}, "own_bonds_Å": {"Si1–H2": 1.49}, "bader_charge_e": -0.34, "bader_charges_e": {"Si1": 0.57, "H2": -0.61, "H3": -0.3}, "work_function_eV": {"clean": 4.7, "with_it": 4.64}, "d_band_centre_of_the_bonded_atoms_when_clean_eV": -0.28, "largest_move_of_a_slab_atom_Å": 0.17, "wavenumbers_cm-1": "429i 165 213 347 470 539 557 1615 2138", "structure_Å": "Si1 0.00 0.00 1.37; H2 0.01 0.13 2.85; H3 -0.93 2.23 1.12; Mo(s) 0.34 -1.52 -0.56; Mo(s) -0.45 1.63 -0.49; Si(s) -2.05 -0.59 0.03; Si(s) 1.96 0.68 0.02"}}, "notes": ["In rev-vdW-DF2, optB88-vdW, RPBE the top lies below the reactants or the products, so the barrier is only the rise to the higher of those."], "run_times": ["a search for a fragment's poses with the learned potential PET-MAD (75 atoms): 143 s on 16 vCPUs (AMD EPYC).", "a search for a step's saddles with the learned potential PET-MAD (75 atoms): 318 s on 16 vCPUs (AMD EPYC).", "rev-vdW-DF2 search for a saddle and its ends in our DFT code, with the learned potential PET-MAD choosing the steps (75 atoms): 277 s on 16 vCPUs (AMD EPYC).", "rev-vdW-DF2 relaxation of a slab in our DFT code (72 atoms): 31 s on 16 vCPUs (AMD EPYC).", "rev-vdW-DF2 single point on a slab in our DFT code, with a search for lower electronic states, 3 runs (72 to 75 atoms): 19 to 299 s each on 16 vCPUs (AMD EPYC).", "r²SCAN+rVV10 single point on a slab in our DFT code, with a search for lower electronic states, 2 runs (72 to 75 atoms): 95 to 178 s each on 16 vCPUs (AMD EPYC).", "optB88-vdW single point on a slab in our DFT code, with a search for lower electronic states, 2 runs (72 to 75 atoms): 30 to 62 s each on 16 vCPUs (AMD EPYC).", "RPBE single point on a slab in our DFT code, with a search for lower electronic states, 2 runs (72 to 75 atoms): 39 to 47 s each on 16 vCPUs (AMD EPYC).", "searches for saddles and their ends with a learned potential, and not DFT (75 atoms): 13 s on one shared H100.", "rev-vdW-DF2 force constants of an adsorbate by finite differences in our DFT code (75 atoms): 266 s on 16 vCPUs (AMD EPYC)."]}